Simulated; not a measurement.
{"material": "amorphous Sb₃₅As₂₀Sn₁₅Se₃₀", "nominal_atomic_percent": {"As": 20.0, "Sb": 35.0, "Se": 30.0, "Sn": 15.0}, "how_its_cells_were_made": "A learned potential (a NEP) cooled 6 melts of about 100 atoms (starting temperature 1200 K) at 0.7 to 2.1 K/ps, under 0.3 GPa, and another, PET-MAD, annealed them. VASP, in r²SCAN+rVV10 without spin, then relaxed each glass's atoms and volume at 0 K. The melts were cooled under a load, which was chosen to bring six trial glasses near their measured densities. So fast a quench leaves more disorder than a real glass has, and the composition may really crystallise or unmix.", "remarks": ["Some of these results are doubtful; see the notes after them."], "cells": 5, "density": {"method": "The volume that VASP's r²SCAN+rVV10 gave after the learned potential's quench.", "known_error": "It was about 4% under the measured density in 32 chalcogenide glasses and films.", "g_per_cm3": 5.65}, "thermal_conductivity": {"method": "Calculated by the harmonic theory of Allen and Feldman, in r²SCAN+rVV10 without spin, by our plane-wave PAW DFT code. That relaxed each cell's atoms again at its volume, to 0.003 eV/Å, and found its force constants by perturbation theory, at 300 eV and Γ. They were interpolated to 4×4×4 wavevectors, with the long-ranged forces of the Born charges. Those forces are left out in cells 1, 2, 4 and 5, where the filled and empty levels at that k-point, which may be a defect's, lie within 0.5 eV, and the levels there are smeared by 0.05 eV. A mode's diffusivity sums its couplings to the others by the heat flux, and we gave that sum's delta function a Gaussian's standard deviation of 0.34 to 0.36 meV, which is four spacings of the lower half of the modes. The modes have Bose–Einstein statistics, and the structure is frozen at every temperature. Anharmonicity, the long free paths of sound waves, any electrons' heat and a film's interfaces are left out.", "known_error": "It usually reads low, and it failed its check on changes. For about 35 chalcogenide glasses and films at room temperature, it gave a median of about 0.75 of the measured value, and 0.6 to 1.15 for eight in ten. Most bulk selenides read about 0.7, as did Ge₂Sb₂Te₅, the best-measured film, while one laboratory's films and two Te-rich glasses mostly read high. It followed the changes among bulk Ge–Ga–Se glasses, but among like tellurides it did worse than assuming none. Other temperatures are unchecked, and many such glasses soften or crystallise below 600 K.", "numerical_tests": "In tests on about ten chalcogenide cells, another k-point moved the value at 300 K by up to 4%, and the recommended 500 eV by about 1% at most. Leaving out the Born charges' forces lowered it by 2 to 6%. VASP's force constants, with our own sum, gave 7% more in one cell. Twice the atoms moved GeSe₂'s by −1 ± 3%.", "cautions": ["Some of these results are doubtful; see the notes after them."], "at_300_k_w_per_m_k": 0.175, "its_standard_error_over_the_cells": 0.004, "by_cell_at_300_k_w_per_m_k": {"1": 0.163, "2": 0.181, "3": 0.179, "4": 0.182, "5": 0.171}, "thermal_diffusivity_at_300_k_mm2_per_s": 0.127, "by_temperature_w_per_m_k": {"100 K": 0.161, "150 K": 0.169, "200 K": 0.173, "250 K": 0.174, "300 K": 0.175, "400 K": 0.176, "500 K": 0.177, "600 K": 0.177}, "notes_on_the_results": {"cautions": ["In cell 5, some interpolated modes away from Γ are imaginary, and are left out."]}}, "minimum_thermal_conductivity": {"method": "Cahill and Pohl's formula, for comparison, with the speeds of sound from Voigt's averages of VASP's r²SCAN+rVV10 elastic constants. For those a learned potential proposed how the ions follow a strain.", "known_error": "It reads high. For about 35 chalcogenides, the value at 300 K was a median 1.3 times the measured one, and 1.1 to 2.1 for eight in ten. Such cells' Young's moduli average about 14% under the measured ones, so the speeds are probably a little low.", "longitudinal_and_transverse_speeds_km_per_s": [2.59, 1.4], "at_300_k_w_per_m_k": 0.31, "at_high_temperature_w_per_m_k": 0.32}, "thermodynamics": {"method": "Our harmonic sums over the same r²SCAN+rVV10 modes of our DFT code, at constant volume.", "known_error": "They weren't checked against measurements. They leave out anharmonicity, expansion, the glass transition and the configurational entropy.", "heat_capacity_j_per_g_k": {"100 K": 0.196, "150 K": 0.223, "200 K": 0.235, "250 K": 0.241, "300 K": 0.244, "400 K": 0.247, "500 K": 0.249, "600 K": 0.25}, "vibrational_entropy_at_300_k_j_per_k_and_mole_of_atoms": 45.0, "zero_point_energy_mev_per_atom": 21.3}, "vibrations": {"method": "Our sums over the same harmonic r²SCAN+rVV10 modes and Allen–Feldman diffusivities of our DFT code, with the cells pooled. A participation ratio is 1 where all atoms share a mode's energy equally.", "known_error": "They weren't checked against measurements. In four cells of various glasses, VASP's wavenumbers agreed within about 5 cm⁻¹ (root mean square). So small a cell describes the lowest band poorly, and overstates a localised mode's participation ratio.", "columns": ["per cent of the modes", "their mean diffusivity in mm²/s", "per cent of the conductivity at 300 K", "their mean participation ratio at Γ", "per cent of the infrared intensity at Γ, by the Born charges of cell 3"], "by_wavenumber_per_cm": {"0 to 20": [2.1, 0.555, 9.5, 0.32, 0.3], "20 to 40": [9.4, 0.299, 22.7, 0.47, 3.7], "40 to 60": [13.8, 0.218, 24.3, 0.48, 5.4], "60 to 80": [12.5, 0.169, 17.0, 0.48, 6.7], "80 to 100": [10.2, 0.119, 9.7, 0.39, 8.6], "100 to 120": [7.0, 0.074, 4.1, 0.27, 11.8], "120 to 140": [6.6, 0.048, 2.5, 0.21, 10.1], "140 to 160": [9.5, 0.049, 3.6, 0.22, 17.8], "160 to 180": [9.3, 0.045, 3.2, 0.21, 17.1], "180 to 200": [9.4, 0.033, 2.3, 0.18, 10.4], "200 to 220": [6.1, 0.018, 0.8, 0.1, 6.2], "220 to 240": [2.7, 0.005, 0.1, 0.05, 1.7], "240 to 260": [1.2, 0.002, 0.0, 0.03, 0.1], "260 to 280": [0.2, 0.0, 0.0, 0.03, 0.0]}}, "notes_on_the_results": {"remarks": ["1 of the 6 melts showed Bragg peaks at first, and ended amorphous only when cooled again, faster.", "1 of the 6 melts ended with crystallites or stacked layers, and is left out."]}, "run_times": ["r²SCAN+rVV10 relaxation, perturbation theory and Allen–Feldman sums in our DFT code, 4 runs (99 to 101 atoms): 860 to 1,116 s each on 16 vCPUs (AMD EPYC).", "r²SCAN+rVV10 relaxation, perturbation theory with a field and Allen–Feldman sums in our DFT code (99 atoms): 930 s on 16 vCPUs (AMD EPYC)."]}